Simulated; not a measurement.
{"material": "ErH₂ on AlGaSb₂(110)", "family": "metallic compounds on III–V and II–VI semiconductors", "design": {"semiconductor": "AlGaSb2", "face": "(110)", "contact": "ErH2"}, "name": "ErH₂ on AlGaSb₂(110)", "semiconductor": "AlGaSb2", "semiconductor_face": "(110)", "contact": "ErH2", "contact_structure": "relaxed from COD 9009012", "contact_space_group": "Fm-3m", "spin": "none, so any magnetic order is left out", "terminating_element": null, "segregated_element": null, "method": "Periodic cells of alternating semiconductor and contact, each with two interfaces and its own orientation of the contact, which takes the strain. The learned potential PET-MAD chose each cell's endings and arrangement. Our DFT code then relaxed all but the semiconductor's middle in r²SCAN (PAW, 480 eV). A barrier joins r²SCAN's Fermi level to the bulk's HSE06 band edges through the electrostatic potential in that middle, with spin–orbit coupling in the valence edge. It and the interface energy are means of the cell's two interfaces. The interface energy is against the bulk semiconductor and the strained contact, whose strain energy is the learned potential's, at the chemical potentials given, which are in the middle of any range that is left free, and against the pure element for any added atoms. That with no reservoir has each cell at the potentials that favour it least, of those that the two crystals allow with the difference between the two mixed elements held as given. A relaxation has settled once its forces are under 0.12 eV/Å and the next step promises under 0.03 eV, or once they are under 0.35 eV/Å and two steps have gained under 0.03 eV.", "check_against_measurements": {"summary": "This method failed its comparison with measurements on such contacts. Against 47 published barriers of cleanly laid contacts on III–V crystals, nearly all pure metals and two on an antimony-covered face, it was 0.30 eV off (root mean square), and 0.19 eV too low on average. The difference between two contacts on one crystal was 0.22 eV off, which is worse than the 0.17 eV of predicting none, though the difference between two semiconductors under one metal did beat that. These compounds, the ordered alloys and interface energies are unchecked. So these values are this method's, and aren't known to be a real contact's.", "properties": {}}, "known_limit": "Where our DFT code holds a lanthanide's 4f shell in the core, it uses pslibrary's PAW files with an added f projector. That projector was set by agreement with VASP, so a repeat in VASP isn't wholly independent.", "notes": ["the 4f electrons of Er are held in the core, as for a trivalent atom", "every interface is clean and at 0 K; the search lets the outer 3 to 4 Å of each crystal mix, which for a reactive metal can take up most or all of the contact, as that may be only 11 Å thick", "the search is short and can miss the lowest arrangement, and the barriers have no image lowering or band bending", "the k-mesh is shifted to leave out the zone's centre, so states at a band's very edge aren't sampled; a negative barrier means that the Fermi level lies in the band, and its size is rough", "VASP supplied the band edges' small steps from the k-mesh to the true extrema, and the spin–orbit shift", "the learned potential was given Y in place of Er", "the two mixed elements' chemical potentials differ as the energies of formation of AlSb and GaSb do, or as nearly as the contact allows", "AlGaSb₂ is an ordered crystal, which stands for the alloy with equal parts", "a parent compound's calculated gap is 0.2 to 0.4 eV too narrow, so this crystal's is probably narrower than the real alloy's"], "caution": "Some of these results are doubtful; see the notes after them.", "electron_barrier_eV": 0.25, "hole_barrier_eV": 0.6, "hse06_band_gap_eV": 0.85, "interface_energy_J_per_m2": 0.58, "interface_energy_with_no_reservoir_J_per_m2": 1.09, "values_are": "means over the cells", "cells_without_a_result": 0, "barrier_standard_error_eV": 0.1, "barrier_standard_error_is": "from these cells' scatter", "chemical_potentials_against_the_elements_eV": {"Al": -0.3, "Ga": -0.23, "Sb": -0.23, "Er": -1.21, "H": -0.61}, "cells": [{"contact_face": "(100)", "contact_strains_percent": [4.5, -1.4], "area_angstrom2": 80.4, "formula": "H60Al18Er35Ga20Sb41", "electron_barrier_eV": 0.43, "hole_barrier_eV": 0.42, "interface_energy_J_per_m2": 0.48, "rough_electron_barriers_at_the_semiconductors_upper_and_lower_faces_from_the_field_in_its_middle_eV": [0.25, 0.6], "k_mesh": [4, 4, 1], "largest_force_eV_per_angstrom": 0.095, "relaxation_settled": true, "thickest_mixed_layer_angstrom": 1.0, "contact_atoms": 95, "contact_atoms_over_3.6_angstrom_from_the_semiconductors": 53, "structure_from_the_learned_potential": {"lattice_angstrom": [[4.358, 6.152, 0.0], [-8.716, 6.152, 0.0], [-1.893, 0.784, 43.227]], "species": ["Er", "Er", "Er", "Er", "Er", "Er", "H", "H", "H", "H", "H", "H", "H", "H", "H", "H", "H", "H", "Sb", "Er", "Er", "Er", "Er", "Er", "Ga", "Ga", "Sb", "Sb", "Ga", "Sb", "Sb", "Sb", "Al", "Al", "Al", "Sb", "Ga", "Ga", "Sb", "Sb", "Sb", "Ga", "Sb", "Al", "Sb", "Al", "Sb", "Al", "Ga", "Sb", "Ga", "Sb", "Ga", "Sb", "Sb", "Al", "Sb", "Al", "Sb", "Al", "Ga", "Sb", "Ga", "Sb", "Ga", "Sb", "Sb", "Al", "Sb", "Al", "Sb", "Al", "Ga", "Sb", "Ga", "Sb", "Ga", "Sb", "Sb", "Sb", "Sb", "Al", "Al", "Al", "Ga", "Ga", "Sb", "Ga", "Sb", "Sb", "Sb", "Sb", "Sb", "Al", "Al", "Al", "Sb", "Ga", "Sb", "Sb", "Ga", "Sb", "Er", "Er", "Er", "Er", "Er", "Er", "H", "H", "H", "H", "H", "H", "H", "H", "H", "H", "H", "H", "Er", "Er", "Er", "Er", "Er", "Er", "H", "H", "H", "H", "H", "H", "H", "H", "H", "H", "H", "H", "Er", "Er", "Er", "Er", "Er", "Er", "H", "H", "H", "H", "H", "H", "H", "H", "H", "H", "H", "H", "Er", "Er", "Er", "Er", "Er", "Er", "H", "H", "H", "H", "H", "H", "H", "H", "H", "H", "H", "H"], "cartesian_positions_angstrom": [[-7.232, 6.975, -16.598], [-1.48, 2.839, -16.534], [-2.148, 7.995, -16.46], [-4.338, 4.965, -16.44], [-5.054, 10.108, -16.458], [0.769, 5.919, -16.347], [0.794, 8.128, -16.019], [0.59, 2.706, -16.052], [-2.974, 10.97, -16.008], [1.83, 4.365, -15.364], [-6.151, 8.459, -15.24], [-3.174, 6.443, -15.138], [-3.578, 9.1, -15.157], [-1.125, 9.649, -15.094], [-5.727, 6.09, -15.088], [-0.525, 4.368, -15.058], [-0.818, 6.85, -15.018], [-2.888, 3.975, -15.025], [3.493, 6.568, -14.704], [-4.628, 7.659, -13.957], [0.884, 3.029, -13.933], [0.364, 8.461, -13.902], [-2.656, 10.859, -13.784], [-1.792, 5.366, -13.593], [-5.456, 10.525, -12.663], [1.185, 5.851, -12.492], [-2.139, 8.12, -12.176], [-1.671, 2.207, -12.008], [-4.339, 5.714, -11.868], [-6.648, 7.233, -11.736], [-4.41, 10.741, -10.028], [0.1, 4.808, -9.979], [-6.59, 9.158, -9.787], [-2.236, 9.229, -9.768], [-2.047, 3.248, -9.643], [-4.352, 4.549, -9.557], [-4.389, 12.238, -7.723], [0.047, 6.157, -7.672], [-2.17, 7.673, -7.62], [-2.129, 1.546, -7.611], [-6.593, 7.666, -7.596], [-4.384, 6.228, -7.542], [-4.358, 4.62, -5.448], [-2.179, 9.228, -5.448], [-4.358, 10.772, -5.448], [2.179, 3.076, -5.448], [0.0, 4.62, -5.448], [-2.179, 3.076, -5.448], [-4.358, 6.152, -3.269], [-2.179, 7.684, -3.269], [4.358, 6.152, -3.269], [-6.537, 7.684, -3.269], [0.0, 6.152, -3.269], [2.179, 7.684, -3.269], [-4.358, 4.62, -1.09], [-2.179, 9.228, -1.09], [-4.358, 10.772, -1.09], [2.179, 3.076, -1.09], [0.0, 4.62, -1.09], [-2.179, 3.076, -1.09], [-4.358, 6.152, 1.09], [-2.179, 7.684, 1.09], [4.358, 6.152, 1.09], [-6.537, 7.684, 1.09], [0.0, 6.152, 1.09], [2.179, 7.684, 1.09], [-4.358, 4.62, 3.269], [-2.179, 9.228, 3.269], [-4.358, 10.772, 3.269], [2.179, 3.076, 3.269], [0.0, 4.62, 3.269], [-2.179, 3.076, 3.269], [-4.358, 6.152, 5.448], [-2.179, 7.684, 5.448], [4.358, 6.152, 5.448], [-6.537, 7.684, 5.448], [0.0, 6.152, 5.448], [2.179, 7.684, 5.448], [-4.356, 10.734, 7.601], [-0.038, 4.579, 7.624], [-4.324, 4.639, 7.625], [-2.146, 9.245, 7.631], [-2.201, 3.033, 7.632], [-6.551, 9.215, 7.634], [-4.257, 6.261, 9.729], [-4.367, 12.29, 9.744], [2.108, 7.553, 9.757], [-0.11, 6.106, 9.799], [-6.522, 7.641, 9.796], [-2.122, 7.819, 9.908], [-4.181, 4.736, 11.861], [-0.121, 4.408, 11.885], [-4.394, 10.783, 11.926], [2.146, 3.051, 11.936], [-2.279, 2.839, 11.962], [-2.076, 9.487, 12.059], [1.78, 7.384, 14.207], [-4.539, 11.967, 14.266], [-3.595, 6.008, 14.418], [-6.789, 8.308, 14.433], [-0.788, 4.26, 14.476], [-1.58, 9.21, 14.641], [-4.139, 8.743, 16.135], [-6.291, 5.689, 16.159], [-1.11, 6.686, 16.19], [1.771, 4.765, 16.222], [-3.32, 3.599, 16.264], [-0.404, 1.685, 16.384], [-5.169, 7.218, 17.436], [-3.026, 10.289, 17.458], [-2.235, 5.186, 17.489], [-0.086, 8.23, 17.501], [-2.649, 7.718, 17.496], [2.849, 6.242, 17.528], [0.706, 3.235, 17.533], [-5.531, 9.811, 17.528], [-4.83, 4.658, 17.536], [0.332, 5.725, 17.569], [-7.67, 6.72, 17.592], [-1.883, 2.658, 17.651], [-3.715, 6.204, 18.826], [-1.553, 9.272, 18.83], [-4.424, 11.326, 18.868], [-6.593, 8.266, 18.87], [1.382, 7.248, 18.892], [-0.787, 4.188, 18.895], [-7.685, 6.724, 20.134], [-4.812, 4.664, 20.105], [-1.885, 2.639, 20.154], [-5.514, 9.797, 20.132], [-2.626, 7.743, 20.105], [0.297, 5.714, 20.146], [2.845, 6.215, 20.208], [-2.968, 10.302, 20.198], [-0.095, 8.277, 20.195], [0.672, 3.141, 20.21], [-5.15, 7.229, 20.194], [-2.27, 5.199, 20.197], [-4.063, 8.766, 21.477], [-1.177, 6.728, 21.473], [1.754, 4.674, 21.48], [-6.238, 5.695, 21.48], [-3.355, 3.658, 21.474], [-0.42, 1.602, 21.478], [-2.967, 10.308, 22.754], [-0.095, 8.272, 22.746], [2.851, 6.209, 22.745], [-5.148, 7.232, 22.772], [-2.262, 5.192, 22.767], [0.663, 3.141, 22.77], [-5.506, 9.804, 22.831], [-2.616, 7.748, 22.843], [0.279, 5.692, 22.814], [-7.681, 6.73, 22.829], [-4.798, 4.675, 22.844], [-1.888, 2.635, 22.805], [-3.698, 6.215, 24.133], [-0.802, 4.17, 24.085], [-6.584, 8.276, 24.117], [-1.534, 9.279, 24.099], [1.368, 7.231, 24.067], [-4.414, 11.332, 24.078], [-2.594, 7.729, 25.45], [0.274, 5.706, 25.399], [-5.488, 9.82, 25.418], [-4.827, 4.687, 25.414], [-1.928, 2.6, 25.274], [-7.652, 6.707, 25.363], [-5.128, 7.261, 25.514], [-2.242, 5.187, 25.502], [0.675, 3.19, 25.438], [-2.962, 10.325, 25.506], [-0.068, 8.216, 25.403], [2.812, 6.222, 25.344]]}, "structure_relaxed_in_r2scan": {"lattice_angstrom": [[4.358, 6.152, 0.0], [-8.716, 6.152, 0.0], [-1.896, 0.788, 42.852]], "species": ["Er", "Er", "Er", "Er", "Er", "Er", "H", "H", "H", "H", "H", "H", "H", "H", "H", "H", "H", "H", "Sb", "Er", "Er", "Er", "Er", "Er", "Ga", "Ga", "Sb", "Sb", "Ga", "Sb", "Sb", "Sb", "Al", "Al", "Al", "Sb", "Ga", "Ga", "Sb", "Sb", "Sb", "Ga", "Sb", "Al", "Sb", "Al", "Sb", "Al", "Ga", "Sb", "Ga", "Sb", "Ga", "Sb", "Sb", "Al", "Sb", "Al", "Sb", "Al", "Ga", "Sb", "Ga", "Sb", "Ga", "Sb", "Sb", "Al", "Sb", "Al", "Sb", "Al", "Ga", "Sb", "Ga", "Sb", "Ga", "Sb", "Sb", "Sb", "Sb", "Al", "Al", "Al", "Ga", "Ga", "Sb", "Ga", "Sb", "Sb", "Sb", "Sb", "Sb", "Al", "Al", "Al", "Sb", "Ga", "Sb", "Sb", "Ga", "Sb", "Er", "Er", "Er", "Er", "Er", "Er", "H", "H", "H", "H", "H", "H", "H", "H", "H", "H", "H", "H", "Er", "Er", "Er", "Er", "Er", "Er", "H", "H", "H", "H", "H", "H", "H", "H", "H", "H", "H", "H", "Er", "Er", "Er", "Er", "Er", "Er", "H", "H", "H", "H", "H", "H", "H", "H", "H", "H", "H", "H", "Er", "Er", "Er", "Er", "Er", "Er", "H", "H", "H", "H", "H", "H", "H", "H", "H", "H", "H", "H"], "cartesian_positions_angstrom": [[-7.216, 6.98, -16.531], [-1.478, 2.86, -16.445], [-2.204, 7.946, -16.398], [-4.319, 5.004, -16.365], [-5.053, 10.091, -16.4], [0.756, 5.942, -16.278], [0.833, 8.136, -15.949], [0.583, 2.697, -15.995], [-2.984, 10.959, -15.997], [1.81, 4.365, -15.358], [-6.205, 8.456, -15.176], [-3.194, 6.449, -15.06], [-3.574, 9.118, -15.084], [-1.131, 9.655, -15.061], [-5.761, 6.071, -15.025], [-0.522, 4.316, -15.021], [-0.806, 6.903, -14.986], [-2.926, 3.956, -14.966], [3.489, 6.54, -14.689], [-4.668, 7.669, -14.0], [0.893, 3.046, -13.926], [0.331, 8.468, -13.894], [-2.695, 10.809, -13.843], [-1.809, 5.383, -13.708], [-5.442, 10.512, -12.675], [1.166, 5.871, -12.507], [-2.167, 8.11, -12.231], [-1.696, 2.338, -12.065], [-4.344, 5.737, -11.9], [-6.641, 7.202, -11.772], [-4.427, 10.701, -10.032], [0.153, 4.811, -9.926], [-6.586, 9.113, -9.784], [-2.226, 9.218, -9.789], [-2.031, 3.28, -9.655], [-4.349, 4.562, -9.584], [-4.398, 12.226, -7.726], [0.07, 6.164, -7.648], [-2.159, 7.662, -7.62], [-2.119, 1.559, -7.621], [-6.595, 7.645, -7.587], [-4.382, 6.219, -7.55], [-4.358, 4.62, -5.448], [-2.179, 9.228, -5.448], [-4.358, 10.772, -5.448], [2.179, 3.076, -5.448], [0.0, 4.62, -5.448], [-2.179, 3.076, -5.448], [-4.358, 6.152, -3.269], [-2.179, 7.684, -3.269], [4.358, 6.152, -3.269], [-6.537, 7.684, -3.269], [0.0, 6.152, -3.269], [2.179, 7.684, -3.269], [-4.358, 4.62, -1.09], [-2.179, 9.228, -1.09], [-4.358, 10.772, -1.09], [2.179, 3.076, -1.09], [0.0, 4.62, -1.09], [-2.179, 3.076, -1.09], [-4.358, 6.152, 1.09], [-2.179, 7.684, 1.09], [4.358, 6.152, 1.09], [-6.537, 7.684, 1.09], [0.0, 6.152, 1.09], [2.179, 7.684, 1.09], [-4.358, 4.62, 3.269], [-2.179, 9.228, 3.269], [-4.358, 10.772, 3.269], [2.179, 3.076, 3.269], [0.0, 4.62, 3.269], [-2.179, 3.076, 3.269], [-4.358, 6.152, 5.448], [-2.179, 7.684, 5.448], [4.358, 6.152, 5.448], [-6.537, 7.684, 5.448], [0.0, 6.152, 5.448], [2.179, 7.684, 5.448], [-4.356, 10.75, 7.634], [-0.045, 4.584, 7.657], [-4.327, 4.659, 7.649], [-2.144, 9.24, 7.67], [-2.215, 3.025, 7.657], [-6.553, 9.208, 7.666], [-4.251, 6.255, 9.794], [-4.377, 12.282, 9.805], [2.085, 7.536, 9.793], [-0.127, 6.063, 9.88], [-6.528, 7.637, 9.85], [-2.115, 7.826, 9.969], [-4.161, 4.737, 11.96], [-0.154, 4.369, 12.008], [-4.409, 10.787, 12.01], [2.136, 3.039, 12.017], [-2.285, 2.777, 12.033], [-2.073, 9.499, 12.161], [1.79, 7.312, 14.292], [-4.553, 11.882, 14.423], [-3.619, 6.026, 14.568], [-6.777, 8.39, 14.578], [-0.673, 4.251, 14.671], [-1.62, 9.242, 14.777], [-4.149, 8.734, 16.246], [-6.269, 5.699, 16.266], [-1.117, 6.714, 16.269], [1.765, 4.805, 16.341], [-3.334, 3.589, 16.316], [-0.406, 1.69, 16.459], [-5.178, 7.215, 17.488], [-3.032, 10.318, 17.489], [-2.242, 5.179, 17.504], [-0.065, 8.239, 17.524], [-2.662, 7.715, 17.549], [2.854, 6.273, 17.556], [0.697, 3.239, 17.552], [-5.52, 9.824, 17.576], [-4.823, 4.652, 17.557], [0.313, 5.76, 17.625], [-7.672, 6.738, 17.603], [-1.885, 2.672, 17.649], [-3.71, 6.204, 18.821], [-1.556, 9.284, 18.854], [-4.422, 11.345, 18.885], [-6.604, 8.281, 18.888], [1.383, 7.266, 18.924], [-0.793, 4.202, 18.904], [-7.683, 6.738, 20.095], [-4.81, 4.676, 20.07], [-1.885, 2.654, 20.106], [-5.512, 9.809, 20.097], [-2.639, 7.741, 20.078], [0.295, 5.728, 20.108], [2.843, 6.222, 20.17], [-2.983, 10.313, 20.147], [-0.1, 8.281, 20.151], [0.671, 3.155, 20.165], [-5.148, 7.237, 20.155], [-2.279, 5.209, 20.153], [-4.069, 8.775, 21.397], [-1.18, 6.738, 21.381], [1.753, 4.689, 21.389], [-6.241, 5.707, 21.387], [-3.363, 3.66, 21.374], [-0.424, 1.614, 21.382], [-2.97, 10.317, 22.631], [-0.097, 8.274, 22.624], [2.846, 6.22, 22.621], [-5.15, 7.235, 22.653], [-2.277, 5.209, 22.632], [0.668, 3.15, 22.635], [-5.516, 9.816, 22.699], [-2.622, 7.744, 22.712], [0.274, 5.703, 22.679], [-7.685, 6.742, 22.695], [-4.801, 4.682, 22.712], [-1.899, 2.636, 22.67], [-3.703, 6.217, 23.97], [-0.81, 4.175, 23.865], [-6.594, 8.293, 23.956], [-1.544, 9.285, 23.908], [1.366, 7.241, 23.882], [-4.418, 11.346, 23.891], [-2.591, 7.734, 25.22], [0.263, 5.72, 25.176], [-5.496, 9.841, 25.175], [-4.828, 4.69, 25.187], [-1.942, 2.601, 25.061], [-7.659, 6.711, 25.135], [-5.138, 7.248, 25.247], [-2.235, 5.185, 25.262], [0.648, 3.21, 25.195], [-2.967, 10.332, 25.287], [-0.067, 8.21, 25.184], [2.803, 6.238, 25.128]]}}, {"contact_face": "(110)", "contact_strains_percent": [4.7, 4.5], "area_angstrom2": 80.4, "formula": "H61Al15Er33Ga16Sb35", "electron_barrier_eV": 0.22, "hole_barrier_eV": 0.62, "interface_energy_J_per_m2": 0.74, "k_mesh": [4, 4, 1], "largest_force_eV_per_angstrom": 0.097, "relaxation_settled": true, "thickest_mixed_layer_angstrom": 1.7, "contact_atoms": 94, "contact_atoms_over_3.6_angstrom_from_the_semiconductors": 57, "structure_from_the_learned_potential": {"lattice_angstrom": [[4.358, 6.152, 0.0], [-8.716, 6.152, 0.0], [-3.905, -1.683, 38.683]], "species": ["H", "H", "Er", "Er", "H", "H", "H", "H", "H", "Er", "Er", "H", "H", "Sb", "H", "H", "H", "Er", "Er", "H", "Er", "Sb", "Er", "Sb", "Ga", "Sb", "Sb", "Sb", "Al", "Al", "Al", "Ga", "Ga", "Sb", "Sb", "Ga", "Sb", "Sb", "Al", "Sb", "Al", "Sb", "Al", "Ga", "Sb", "Ga", "Sb", "Ga", "Sb", "Sb", "Al", "Sb", "Al", "Sb", "Al", "Ga", "Sb", "Ga", "Sb", "Ga", "Sb", "Sb", "Al", "Sb", "Al", "Sb", "Al", "Ga", "Sb", "Ga", "Sb", "Ga", "Sb", "Sb", "Al", "Sb", "Al", "Al", "Sb", "Ga", "Ga", "Sb", "Sb", "Sb", "Ga", "Er", "Sb", "Sb", "Er", "H", "H", "Er", "H", "Er", "Er", "H", "H", "H", "H", "Er", "H", "H", "Er", "H", "H", "Er", "H", "H", "H", "Er", "H", "H", "Er", "Er", "Er", "Er", "H", "H", "H", "H", "H", "H", "H", "H", "Er", "Er", "Er", "Er", "H", "H", "H", "H", "H", "H", "H", "H", "Er", "Er", "Er", "Er", "H", "H", "H", "H", "H", "H", "H", "H", "Er", "Er", "Er", "Er", "H", "H", "H", "H", "H", "H", "H", "H"], "cartesian_positions_angstrom": [[-0.643, 6.183, -16.139], [-4.073, 8.712, -15.797], [0.687, 7.515, -14.977], [-1.268, 4.295, -14.976], [-1.41, 2.02, -14.936], [-3.37, 3.618, -14.864], [-7.893, 6.779, -14.856], [-5.985, 9.86, -14.848], [-1.0, 9.099, -14.834], [-5.622, 7.603, -14.793], [-3.601, 10.588, -14.792], [-5.749, 5.296, -14.729], [0.89, 5.24, -14.721], [-2.63, 6.482, -13.595], [-4.643, 9.208, -13.518], [3.694, 5.409, -13.414], [-0.144, 3.544, -13.23], [-0.373, 1.344, -13.096], [-4.757, 4.3, -12.95], [-2.537, 10.046, -12.884], [1.856, 4.425, -12.862], [1.239, 7.78, -11.972], [-3.738, 8.49, -11.754], [-6.518, 7.457, -11.755], [-1.207, 7.062, -11.153], [-0.11, 4.652, -10.045], [-4.361, 10.915, -10.012], [-4.207, 4.874, -9.887], [-2.262, 3.062, -9.794], [-6.482, 9.27, -9.729], [-1.902, 9.372, -9.616], [0.015, 6.068, -7.688], [-4.39, 12.267, -7.663], [2.159, 7.654, -7.649], [-6.587, 7.693, -7.608], [-4.354, 6.229, -7.595], [-2.125, 7.69, -7.569], [-4.358, 4.62, -5.448], [-2.179, 9.228, -5.448], [-4.358, 10.772, -5.448], [2.179, 3.076, -5.448], [0.0, 4.62, -5.448], [-2.179, 3.076, -5.448], [-4.358, 6.152, -3.269], [-2.179, 7.684, -3.269], [4.358, 6.152, -3.269], [-6.537, 7.684, -3.269], [0.0, 6.152, -3.269], [2.179, 7.684, -3.269], [-4.358, 4.62, -1.09], [-2.179, 9.228, -1.09], [-4.358, 10.772, -1.09], [2.179, 3.076, -1.09], [0.0, 4.62, -1.09], [-2.179, 3.076, -1.09], [-4.358, 6.152, 1.09], [-2.179, 7.684, 1.09], [4.358, 6.152, 1.09], [-6.537, 7.684, 1.09], [0.0, 6.152, 1.09], [2.179, 7.684, 1.09], [-4.358, 4.62, 3.269], [-2.179, 9.228, 3.269], [-4.358, 10.772, 3.269], [2.179, 3.076, 3.269], [0.0, 4.62, 3.269], [-2.179, 3.076, 3.269], [-4.358, 6.152, 5.448], [-2.179, 7.684, 5.448], [4.358, 6.152, 5.448], [-6.537, 7.684, 5.448], [0.0, 6.152, 5.448], [2.179, 7.684, 5.448], [0.001, 4.545, 7.512], [-6.499, 9.278, 7.57], [-4.436, 4.546, 7.596], [-2.211, 3.065, 7.654], [-2.248, 9.139, 7.678], [-4.339, 10.834, 7.738], [0.307, 6.182, 9.501], [-4.67, 6.083, 9.726], [-2.144, 7.305, 9.757], [-6.609, 7.924, 9.826], [-2.162, 1.79, 9.98], [4.319, 6.149, 10.112], [-3.973, 9.378, 10.902], [-5.767, 4.781, 11.808], [0.18, 5.089, 11.91], [-0.088, 8.243, 12.181], [-3.684, 7.973, 12.593], [-5.254, 9.754, 12.768], [1.316, 2.504, 12.828], [-2.912, 3.547, 12.854], [3.384, 5.861, 12.905], [-2.955, 5.808, 12.721], [-0.788, 1.877, 13.037], [-7.721, 6.628, 13.289], [-1.482, 7.169, 13.632], [0.378, 8.084, 14.401], [-4.15, 8.866, 14.6], [-6.28, 8.067, 14.641], [-4.094, 6.62, 14.573], [-6.314, 5.702, 14.688], [-4.216, 11.147, 14.678], [2.369, 6.583, 14.704], [-1.934, 2.776, 14.657], [0.244, 3.481, 14.685], [-1.944, 5.038, 14.667], [-4.276, 4.38, 15.005], [0.163, 5.876, 14.82], [-2.138, 9.681, 14.817], [0.959, 7.235, 16.522], [-0.852, 8.909, 16.405], [3.443, 5.782, 16.54], [-3.188, 5.74, 16.462], [1.299, 2.707, 16.518], [-7.476, 6.553, 16.484], [-3.03, 3.499, 16.578], [-5.25, 9.639, 16.476], [-1.117, 6.594, 16.49], [-3.087, 8.086, 16.46], [1.315, 4.942, 16.533], [-5.357, 5.043, 16.632], [-0.861, 1.941, 16.512], [0.181, 5.848, 18.271], [-4.178, 8.861, 18.319], [-1.978, 2.722, 18.342], [-6.392, 5.807, 18.369], [-2.011, 9.633, 18.286], [2.373, 6.57, 18.382], [-4.204, 6.576, 18.326], [0.17, 3.515, 18.332], [-1.991, 5.025, 18.311], [-6.343, 8.097, 18.36], [0.149, 8.154, 18.358], [-4.17, 11.161, 18.353], [1.278, 2.745, 20.162], [-3.08, 5.813, 20.111], [3.452, 5.775, 20.181], [-0.944, 8.876, 20.121], [-0.934, 6.581, 20.107], [-5.264, 9.642, 20.187], [-3.118, 3.524, 20.142], [-7.466, 6.577, 20.247], [-0.885, 1.946, 20.189], [-5.288, 5.029, 20.171], [1.29, 5.028, 20.132], [-3.09, 8.107, 20.147], [-6.345, 5.788, 22.051], [-2.014, 2.741, 21.961], [-4.196, 8.838, 22.087], [0.19, 5.789, 21.931], [0.147, 3.499, 22.009], [-4.169, 6.632, 21.867], [2.396, 6.582, 22.011], [-2.077, 9.604, 21.952], [-4.179, 11.116, 22.044], [0.231, 8.081, 21.907], [-6.32, 8.183, 21.987], [-2.016, 5.036, 21.973]]}, "structure_relaxed_in_r2scan": {"lattice_angstrom": [[4.358, 6.152, 0.0], [-8.716, 6.152, 0.0], [-3.932, -1.788, 38.38]], "species": ["H", "H", "Er", "Er", "H", "H", "H", "H", "H", "Er", "Er", "H", "H", "Sb", "H", "H", "H", "Er", "Er", "H", "Er", "Sb", "Er", "Sb", "Ga", "Sb", "Sb", "Sb", "Al", "Al", "Al", "Ga", "Ga", "Sb", "Sb", "Ga", "Sb", "Sb", "Al", "Sb", "Al", "Sb", "Al", "Ga", "Sb", "Ga", "Sb", "Ga", "Sb", "Sb", "Al", "Sb", "Al", "Sb", "Al", "Ga", "Sb", "Ga", "Sb", "Ga", "Sb", "Sb", "Al", "Sb", "Al", "Sb", "Al", "Ga", "Sb", "Ga", "Sb", "Ga", "Sb", "Sb", "Al", "Sb", "Al", "Al", "Sb", "Ga", "Ga", "Sb", "Sb", "Sb", "Ga", "Er", "Sb", "Sb", "Er", "H", "H", "Er", "H", "Er", "Er", "H", "H", "H", "H", "Er", "H", "H", "Er", "H", "H", "Er", "H", "H", "H", "Er", "H", "H", "Er", "Er", "Er", "Er", "H", "H", "H", "H", "H", "H", "H", "H", "Er", "Er", "Er", "Er", "H", "H", "H", "H", "H", "H", "H", "H", "Er", "Er", "Er", "Er", "H", "H", "H", "H", "H", "H", "H", "H", "Er", "Er", "Er", "Er", "H", "H", "H", "H", "H", "H", "H", "H"], "cartesian_positions_angstrom": [[-0.688, 6.337, -15.947], [-3.858, 8.681, -15.353], [0.776, 7.615, -14.995], [-1.248, 4.367, -14.949], [-1.414, 2.155, -14.946], [-3.414, 3.688, -14.816], [-7.892, 6.812, -14.84], [-5.826, 9.967, -14.904], [-1.056, 8.983, -14.807], [-5.636, 7.694, -14.79], [-3.693, 10.713, -14.768], [-5.749, 5.312, -14.683], [0.869, 5.282, -14.711], [-2.763, 6.415, -13.519], [-4.811, 9.421, -13.394], [3.773, 5.473, -13.276], [-0.185, 3.639, -13.179], [-0.362, 1.44, -13.199], [-4.808, 4.215, -12.973], [-2.576, 9.996, -12.969], [1.915, 4.408, -12.987], [1.243, 7.826, -12.016], [-3.786, 8.555, -11.812], [-6.561, 7.506, -11.782], [-1.236, 7.07, -11.176], [-0.08, 4.666, -10.038], [-4.34, 10.852, -9.933], [-4.275, 4.838, -9.887], [-2.267, 3.093, -9.807], [-6.499, 9.254, -9.737], [-1.956, 9.326, -9.625], [0.017, 6.054, -7.697], [-4.375, 12.265, -7.65], [2.165, 7.649, -7.658], [-6.578, 7.678, -7.606], [-4.351, 6.211, -7.608], [-2.118, 7.666, -7.556], [-4.358, 4.62, -5.448], [-2.179, 9.228, -5.448], [-4.358, 10.772, -5.448], [2.179, 3.076, -5.448], [0.0, 4.62, -5.448], [-2.179, 3.076, -5.448], [-4.358, 6.152, -3.269], [-2.179, 7.684, -3.269], [4.358, 6.152, -3.269], [-6.537, 7.684, -3.269], [0.0, 6.152, -3.269], [2.179, 7.684, -3.269], [-4.358, 4.62, -1.09], [-2.179, 9.228, -1.09], [-4.358, 10.772, -1.09], [2.179, 3.076, -1.09], [0.0, 4.62, -1.09], [-2.179, 3.076, -1.09], [-4.358, 6.152, 1.09], [-2.179, 7.684, 1.09], [4.358, 6.152, 1.09], [-6.537, 7.684, 1.09], [0.0, 6.152, 1.09], [2.179, 7.684, 1.09], [-4.358, 4.62, 3.269], [-2.179, 9.228, 3.269], [-4.358, 10.772, 3.269], [2.179, 3.076, 3.269], [0.0, 4.62, 3.269], [-2.179, 3.076, 3.269], [-4.358, 6.152, 5.448], [-2.179, 7.684, 5.448], [4.358, 6.152, 5.448], [-6.537, 7.684, 5.448], [0.0, 6.152, 5.448], [2.179, 7.684, 5.448], [-0.015, 4.545, 7.521], [-6.507, 9.256, 7.625], [-4.438, 4.57, 7.6], [-2.228, 3.052, 7.676], [-2.267, 9.162, 7.694], [-4.362, 10.857, 7.743], [0.22, 6.156, 9.555], [-4.633, 6.104, 9.746], [-2.167, 7.379, 9.822], [-6.586, 7.934, 9.917], [-2.21, 1.742, 9.986], [4.303, 6.123, 10.152], [-3.928, 9.389, 11.102], [-5.653, 4.737, 11.789], [0.24, 5.046, 11.953], [-0.035, 8.217, 12.289], [-3.656, 7.982, 12.724], [-5.257, 9.743, 12.831], [1.301, 2.483, 12.929], [-2.908, 3.511, 12.971], [3.413, 5.852, 13.008], [-2.977, 5.762, 12.911], [-0.765, 1.852, 13.1], [-7.675, 6.586, 13.256], [-1.389, 7.081, 13.602], [0.364, 8.079, 14.491], [-4.195, 8.92, 14.683], [-6.272, 8.039, 14.663], [-4.084, 6.676, 14.615], [-6.334, 5.674, 14.7], [-4.185, 11.152, 14.703], [2.356, 6.571, 14.689], [-1.914, 2.704, 14.731], [0.218, 3.471, 14.719], [-1.91, 5.022, 14.7], [-4.263, 4.521, 14.841], [0.211, 5.858, 14.819], [-2.155, 9.676, 14.786], [1.321, 7.264, 16.418], [-0.908, 8.97, 16.406], [3.423, 5.799, 16.51], [-3.164, 5.758, 16.433], [1.305, 2.721, 16.46], [-7.455, 6.571, 16.453], [-3.077, 3.532, 16.515], [-5.276, 9.658, 16.472], [-1.021, 6.635, 16.426], [-3.061, 8.084, 16.414], [1.309, 4.952, 16.507], [-5.301, 5.059, 16.586], [-0.798, 1.937, 16.503], [0.18, 5.853, 18.217], [-4.164, 8.87, 18.218], [-1.985, 2.745, 18.239], [-6.381, 5.807, 18.278], [-2.027, 9.676, 18.205], [2.378, 6.575, 18.302], [-4.228, 6.598, 18.224], [0.17, 3.512, 18.221], [-1.969, 5.022, 18.185], [-6.32, 8.091, 18.268], [0.176, 8.137, 18.238], [-4.154, 11.176, 18.267], [1.281, 2.769, 20.005], [-3.044, 5.852, 19.933], [3.448, 5.787, 20.02], [-0.958, 8.863, 19.953], [-0.939, 6.604, 19.965], [-5.275, 9.648, 20.036], [-3.147, 3.547, 19.984], [-7.46, 6.588, 20.096], [-0.864, 1.932, 20.027], [-5.281, 5.031, 20.036], [1.313, 5.028, 19.98], [-3.09, 8.115, 20.011], [-6.321, 5.818, 21.926], [-2.006, 2.729, 21.744], [-4.209, 8.85, 21.852], [0.198, 5.798, 21.717], [0.125, 3.516, 21.765], [-4.162, 6.65, 21.632], [2.382, 6.585, 21.795], [-2.095, 9.624, 21.767], [-4.164, 11.127, 21.858], [0.232, 8.105, 21.673], [-6.338, 8.174, 21.786], [-2.007, 5.012, 21.735]]}}, {"contact_face": "(110)", "contact_strains_percent": [-1.3, -1.5], "area_angstrom2": 53.6, "formula": "H38Al11Er21Ga12Sb26", "electron_barrier_eV": 0.1, "hole_barrier_eV": 0.75, "interface_energy_J_per_m2": 0.5, "rough_electron_barriers_at_the_semiconductors_upper_and_lower_faces_from_the_field_in_its_middle_eV": [-0.03, 0.22], "k_mesh": [4, 4, 1], "largest_force_eV_per_angstrom": 0.091, "relaxation_settled": true, "thickest_mixed_layer_angstrom": 2.7, "contact_atoms": 59, "contact_atoms_over_3.6_angstrom_from_the_semiconductors": 31, "structure_from_the_learned_potential": {"lattice_angstrom": [[0.0, 6.152, 0.0], [-8.716, 0.0, 0.0], [1.817, 1.742, 39.419]], "species": ["H", "H", "H", "H", "H", "Er", "Er", "H", "H", "H", "Er", "H", "H", "H", "Er", "H", "Er", "Sb", "Sb", "Er", "Sb", "Ga", "Sb", "Ga", "Al", "Sb", "Sb", "Al", "Sb", "Ga", "Sb", "Ga", "Sb", "Al", "Sb", "Al", "Ga", "Sb", "Ga", "Sb", "Sb", "Al", "Sb", "Al", "Ga", "Sb", "Ga", "Sb", "Sb", "Al", "Sb", "Al", "Ga", "Sb", "Ga", "Sb", "Al", "Sb", "Al", "Sb", "Ga", "Sb", "Ga", "Sb", "Er", "Sb", "Al", "Er", "Er", "H", "Sb", "H", "H", "H", "H", "Er", "Er", "Er", "H", "H", "H", "Er", "Er", "Er", "H", "H", "H", "H", "H", "H", "Er", "Er", "Er", "H", "H", "H", "H", "H", "H", "Er", "Er", "Er", "H", "H", "H", "H", "H", "H"], "cartesian_positions_angstrom": [[-0.229, 3.777, -18.951], [-5.613, 4.929, -17.348], [-4.015, 2.677, -17.282], [-2.525, 0.725, -17.212], [-3.318, 4.957, -17.205], [-7.649, 4.705, -17.014], [-4.803, 0.721, -17.052], [-1.133, 4.88, -16.98], [-7.076, 0.673, -16.895], [-8.325, 2.62, -16.852], [-1.924, 2.732, -16.874], [-5.814, 2.243, -15.57], [-3.313, 1.559, -15.554], [-0.996, 1.338, -15.499], [-2.274, 5.775, -15.233], [-2.786, 3.693, -15.15], [-7.703, 1.458, -14.829], [-5.24, 5.493, -14.346], [-8.645, 4.394, -14.062], [-4.302, 2.626, -14.012], [-2.085, 1.541, -12.153], [-8.612, 6.095, -12.0], [-6.497, 1.684, -11.895], [-4.366, 0.054, -11.88], [-2.142, 3.029, -9.9], [-4.336, 4.556, -9.817], [-0.038, 4.674, -9.77], [-6.597, 3.152, -9.721], [-2.181, 1.564, -7.66], [-4.33, 6.136, -7.644], [-6.521, 1.527, -7.62], [-0.014, 0.037, -7.59], [-4.358, 4.62, -5.448], [-6.537, 3.076, -5.448], [0.0, 4.62, -5.448], [-2.179, 3.076, -5.448], [-4.358, 0.0, -3.269], [-6.537, 1.532, -3.269], [0.0, 0.0, -3.269], [-2.179, 1.532, -3.269], [-4.358, 4.62, -1.09], [-6.537, 3.076, -1.09], [0.0, 4.62, -1.09], [-2.179, 3.076, -1.09], [-4.358, 0.0, 1.09], [-6.537, 1.532, 1.09], [0.0, 0.0, 1.09], [-2.179, 1.532, 1.09], [-4.358, 4.62, 3.269], [-6.537, 3.076, 3.269], [0.0, 4.62, 3.269], [-2.179, 3.076, 3.269], [-4.358, 0.0, 5.448], [-6.537, 1.532, 5.448], [0.0, 0.0, 5.448], [-2.179, 1.532, 5.448], [-6.467, 3.109, 7.56], [-0.002, 4.546, 7.58], [-2.207, 3.004, 7.676], [-4.318, 4.664, 7.688], [-0.221, 0.055, 9.607], [-6.61, 1.62, 9.81], [-4.079, 6.03, 10.019], [-2.184, 1.725, 10.033], [-6.427, 4.705, 11.015], [-0.568, 4.611, 11.835], [-5.355, 1.336, 12.164], [-8.681, 1.565, 12.58], [-3.219, 5.488, 12.853], [-2.078, 1.182, 13.133], [-5.795, 3.545, 13.739], [-8.044, 0.562, 14.541], [-0.693, 2.496, 14.648], [-2.347, 4.4, 14.696], [-3.749, 0.191, 14.763], [-2.959, 2.299, 14.8], [-0.058, 4.577, 14.892], [-5.911, 0.4, 14.949], [-1.472, 0.279, 15.242], [-4.604, 1.693, 16.127], [-7.174, 5.265, 16.164], [-0.111, 1.357, 16.651], [-5.867, 3.444, 16.79], [-2.917, 5.508, 16.691], [-0.747, 5.373, 16.869], [-6.661, 1.379, 16.807], [-3.648, 3.496, 16.712], [-2.29, 1.513, 16.784], [-8.109, 3.394, 16.721], [-5.105, 5.538, 16.803], [-0.04, 4.413, 18.657], [-5.893, 0.359, 18.723], [-2.979, 2.463, 18.599], [-0.764, 2.358, 18.596], [-6.56, 4.415, 18.59], [-3.683, 0.369, 18.592], [-2.244, 4.512, 18.615], [-8.093, 0.391, 18.553], [-5.181, 2.441, 18.659], [-0.066, 1.315, 20.522], [-5.914, 3.502, 20.54], [-2.902, 5.556, 20.501], [-0.738, 5.377, 20.467], [-6.526, 1.435, 20.595], [-3.718, 3.456, 20.495], [-2.26, 1.525, 20.399], [-8.095, 3.387, 20.542], [-5.046, 5.514, 20.531]]}, "structure_relaxed_in_r2scan": {"lattice_angstrom": [[0.0, 6.152, 0.0], [-8.716, 0.0, 0.0], [1.833, 1.798, 39.172]], "species": ["H", "H", "H", "H", "H", "Er", "Er", "H", "H", "H", "Er", "H", "H", "H", "Er", "H", "Er", "Sb", "Sb", "Er", "Sb", "Ga", "Sb", "Ga", "Al", "Sb", "Sb", "Al", "Sb", "Ga", "Sb", "Ga", "Sb", "Al", "Sb", "Al", "Ga", "Sb", "Ga", "Sb", "Sb", "Al", "Sb", "Al", "Ga", "Sb", "Ga", "Sb", "Sb", "Al", "Sb", "Al", "Ga", "Sb", "Ga", "Sb", "Al", "Sb", "Al", "Sb", "Ga", "Sb", "Ga", "Sb", "Er", "Sb", "Al", "Er", "Er", "H", "Sb", "H", "H", "H", "H", "Er", "Er", "Er", "H", "H", "H", "Er", "Er", "Er", "H", "H", "H", "H", "H", "H", "Er", "Er", "Er", "H", "H", "H", "H", "H", "H", "Er", "Er", "Er", "H", "H", "H", "H", "H", "H"], "cartesian_positions_angstrom": [[-0.292, 3.753, -18.794], [-5.616, 4.756, -17.152], [-4.029, 2.616, -17.181], [-2.537, 0.666, -17.17], [-3.352, 4.943, -17.12], [-7.702, 4.693, -17.116], [-4.798, 0.615, -17.04], [-1.179, 4.804, -16.957], [-7.058, 0.606, -16.893], [-8.272, 2.59, -16.828], [-1.938, 2.655, -16.896], [-5.775, 2.12, -15.612], [-3.244, 1.487, -15.549], [-1.002, 1.35, -15.456], [-2.246, 5.727, -15.312], [-2.745, 3.642, -15.184], [-7.666, 1.422, -14.923], [-5.12, 5.466, -14.261], [-8.544, 4.467, -14.161], [-4.286, 2.574, -14.131], [-2.107, 1.594, -12.136], [-8.635, 6.103, -12.031], [-6.524, 1.741, -11.979], [-4.365, 0.154, -11.819], [-2.157, 3.052, -9.886], [-4.355, 4.592, -9.804], [-0.048, 4.7, -9.781], [-6.61, 3.164, -9.762], [-2.19, 1.568, -7.647], [-4.345, 6.153, -7.638], [-6.537, 1.541, -7.634], [-0.021, 0.048, -7.597], [-4.358, 4.62, -5.448], [-6.537, 3.076, -5.448], [0.0, 4.62, -5.448], [-2.179, 3.076, -5.448], [-4.358, 0.0, -3.269], [-6.537, 1.532, -3.269], [0.0, 0.0, -3.269], [-2.179, 1.532, -3.269], [-4.358, 4.62, -1.09], [-6.537, 3.076, -1.09], [0.0, 4.62, -1.09], [-2.179, 3.076, -1.09], [-4.358, 0.0, 1.09], [-6.537, 1.532, 1.09], [0.0, 0.0, 1.09], [-2.179, 1.532, 1.09], [-4.358, 4.62, 3.269], [-6.537, 3.076, 3.269], [0.0, 4.62, 3.269], [-2.179, 3.076, 3.269], [-4.358, 0.0, 5.448], [-6.537, 1.532, 5.448], [0.0, 0.0, 5.448], [-2.179, 1.532, 5.448], [-6.434, 3.095, 7.609], [0.039, 4.566, 7.594], [-2.176, 3.028, 7.692], [-4.302, 4.692, 7.707], [-0.172, 0.027, 9.692], [-6.588, 1.675, 9.927], [-4.047, 6.03, 10.112], [-2.136, 1.722, 10.035], [-6.484, 4.781, 11.116], [-0.629, 4.573, 11.921], [-5.363, 1.343, 12.267], [-8.697, 1.538, 12.651], [-3.188, 5.556, 12.996], [-2.137, 1.269, 13.149], [-5.819, 3.567, 13.781], [-8.063, 0.549, 14.638], [-0.721, 2.472, 14.698], [-2.381, 4.37, 14.744], [-3.77, 0.201, 14.862], [-2.993, 2.295, 14.864], [-0.1, 4.544, 14.946], [-5.93, 0.406, 14.97], [-1.513, 0.237, 15.147], [-4.706, 1.742, 16.081], [-7.137, 5.212, 16.129], [-0.159, 1.394, 16.655], [-5.889, 3.456, 16.807], [-2.899, 5.46, 16.713], [-0.738, 5.409, 16.804], [-6.715, 1.4, 16.729], [-3.702, 3.492, 16.674], [-2.342, 1.453, 16.736], [-8.1, 3.385, 16.672], [-5.088, 5.525, 16.739], [-0.087, 4.435, 18.579], [-5.894, 0.355, 18.637], [-2.975, 2.438, 18.548], [-0.798, 2.379, 18.521], [-6.598, 4.436, 18.53], [-3.709, 0.366, 18.479], [-2.233, 4.482, 18.548], [-8.079, 0.378, 18.456], [-5.17, 2.424, 18.556], [-0.105, 1.36, 20.334], [-5.881, 3.452, 20.33], [-2.926, 5.55, 20.366], [-0.772, 5.429, 20.335], [-6.61, 1.462, 20.388], [-3.718, 3.477, 20.374], [-2.252, 1.483, 20.267], [-8.07, 3.409, 20.414], [-5.047, 5.477, 20.352]]}}], "notes_on_the_results": {"notes": ["in cells 2 and 3 the two interfaces together are rich in the semiconductor's anions, as the search could choose among a face's endings and add atoms; a real contact with fewer to draw on could have another barrier", "at electron barriers under 0.15 eV the Fermi level is inside r²SCAN's own conduction band, whose electrons may hold the barrier up", "in 2 of its 3 cells the two crystals have mixed, so the interface isn't abrupt: the barrier there is that of the mixed layer found, and not of the contact's own crystal and face, and the interface energy includes the heat of that reaction, as far as this thin cell and short search let it go", "the search could add or remove atoms at the chemical potentials given, as if from a reservoir, and the interface energy includes what that gained; had the two crystals been their only source, with pure elements left over or the alloy's proportions shifted, the same cells would give 1.09 J/m², or less if those elements reacted in turn"]}, "run_times": ["structure search with the learned potential PET-MAD, 3 runs (108 to 174 atoms): 818 to 1,184 s each on 16 vCPUs (AMD EPYC).", "r²SCAN relaxation in our DFT code, 3 runs (108 to 174 atoms): 86 to 266 s each on 16 vCPUs (AMD EPYC).", "r²SCAN single point in our DFT code (174 atoms): 581 s on 60 vCPUs (AMD EPYC).", "r²SCAN single point in our DFT code, 2 runs (108 to 160 atoms): 85 to 208 s each on 16 vCPUs (AMD EPYC)."]}